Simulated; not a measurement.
{"formula": "SrMoON2", "space_group": "P1", "property": "band gap under pressure", "method": {"name": "r²SCAN, from cells of slightly less and more volume with the shape and atoms relaxed, at 0 K", "program": "dft", "known_error": "In our tests of r²SCAN on nine mostly stiff crystals without moments, the gap's dE/d ln V was on average 1.0 eV from the measured one and its dE/dP 7 meV per GPa, though a soft crystal's error per GPa can be many times that."}, "notes": ["The remaining notes are on the crystal's structure and ground state.", "The gap in r²SCAN is typically 20 to 30% too narrow, by our tests."], "values": {"gap_slope_with_pressure_meV_per_GPa": -38.4, "gap_slope_with_log_volume_eV": 4.54, "least_direct_gap_slope_with_log_volume_eV": 4.47, "hydrostatic_bulk_modulus_GPa": 118}, "structure": {"cell": {"a": 5.609, "b": 5.685, "c": 9.839, "alpha": 75.33, "beta": 74, "gamma": 61.17}, "sites": [["Sr", "1a", 0, 0, 0], ["Sr", "1a", 0.228, 0.2841, 0.2435], ["Sr", "1a", 0.4872, 0.5437, 0.4799], ["Sr", "1a", 0.7428, 0.7708, 0.7432], ["Mo", "1a", 0.1072, 0.1617, 0.6083], ["Mo", "1a", 0.3952, 0.3865, 0.8533], ["Mo", "1a", 0.6302, 0.6259, 0.103], ["Mo", "1a", 0.8351, 0.9329, 0.367], ["O", "1a", 0.2409, 0.7508, 0.2723], ["O", "1a", 0.2714, 0.1744, 0.7846], ["O", "1a", 0.4901, 0.0067, 0.0406], ["O", "1a", 0.775, 0.7118, 0.2703], ["N", "1a", 0.0112, 0.4991, 0.5287], ["N", "1a", 0.2674, 0.6978, 0.7444], ["N", "1a", 0.468, 0.5324, 0.0038], ["N", "1a", 0.5165, 1.0069, 0.5044], ["N", "1a", 0.7382, 0.2445, 0.2459], ["N", "1a", 0.7605, 0.2203, 0.7693], ["N", "1a", 0.9718, 0.5125, 0.0023], ["N", "1a", 0.9976, 0.0334, 0.498]], "relaxed_in": "r²SCAN", "starting_structure": "a calculated one from the Open Quantum Materials Database"}, "ground_state": {"method": "r²SCAN", "program": "dft", "energy_above_hull_meV_per_atom": 0, "band_gap_eV": 1.12, "magnetic_order": "none"}, "notes_on_the_results": {"notes": ["With 2% less and more volume (steps of 0.02 in ln V), and the shape and atoms relaxed, the pressure changes by +2.57 and −2.16 GPa, which is a bulk modulus of 118 GPa. Each 1% of volume changes a by 0.17%, b by 0.37% and c by 0.31%, and the angles too.", "The r²SCAN gap changes by −91 meV when squeezed and by +91 meV when stretched, so dE/d ln V is 4.54 eV and dE/dP is −38.4 meV per GPa.", "The least direct gap changes by −89 meV when squeezed and by +90 meV when stretched, so its dE/d ln V is 4.47 eV and its dE/dP is −37.8 meV per GPa."]}, "run_times": {"this_property": ["r²SCAN relaxation in a fixed cell, 9 runs (20 atoms, 168 k-points): from 53 s (5 steps) to 1.7 min (8 steps) on 16 vCPUs (AMD EPYC), summing to 12 min.", "r²SCAN single point with band energies, 3 runs (20 atoms, 32 k-points, bands at 95 k-points): 18 to 23 s each on 16 vCPUs (AMD EPYC), summing to 60 s.", "Together these used 3.3 vCPU-hours."]}}